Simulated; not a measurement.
{"material": "amorphous In₈₅Si₈Mg₇ oxide", "family": "amorphous oxide semiconductors", "design": {"base": "In", "second": "Mg", "second_percent": 7, "third": "Si", "third_percent": 8, "fourth": null, "fourth_percent": 0}, "nominal_atomic_percent": {"In": 33.93, "Mg": 2.79, "O": 60.08, "Si": 3.19}, "method": "One cell of this glass, which learned potentials quenched from the melt and DFT then relaxed. One cell's values scatter about the glass's. Springs kept the hot anions from pairing. So fast a quench leaves more disorder than a real glass has, and the composition may really crystallise or unmix. VASP then calculated the cells in r²SCAN+rVV10 at one k-point, without spin. A cell counts as relaxed if no force is over 0.15 eV/Å. A learned potential proposes how the ions follow a strain or a field, and directions in which it slides are pinned. That can leave one cell's modulus a fifth too high. The moduli are Voigt's averages, an upper bound. Neighbours are counted within 1.32 times the cation's usual distance to its three nearest anions, and their means are over the cations. The mean bond length averages each kind of bond's median. The formation energy is from the elements' crystals and molecules, whose runs had their own cutoff and k-meshes, with no correction. The electrons' responses are plain r²SCAN's. The spectrum is of independent electrons on a finer mesh, with the empty bands raised by HSE06's shift. Tauc's line is fitted where α is 30,000 to 200,000 per cm, and no gap is given where it ends well below the cells' lowest transitions. The index is at 633 nm, from ε∞ in a finite field, with that spectrum's dispersion.", "check_against_measurements": {"summary": "Against measurements on dense films and bulk glasses of oxides and oxynitrides, this method's mean error, and its root-mean-square error in a change, were: density 1% low and 5% (45 cases); Young's modulus 18% low and 21% (29 cases); index 1% high and 3% (34 cases); dielectric constant κ 3% low and 37% (76 cases); Tauc gap 13% low and 23% (31 cases, and 1 with no value). Over amorphous materials of all sorts, they were 1% high and 2% for 50 bond lengths, and 1% high and 13% for 53 coordination numbers. No formation energy or thermal conductivity was compared.", "properties": {"density": {"bar": "met", "least_change_taken_as_resolved": "12%"}, "Young's modulus": {"bar": "missed, with an error in a change of 21% (23% among films), against a bar of 11% and 64% for predicting no change", "least_change_taken_as_resolved": "26%"}, "refractive index": {"bar": "missed, with an error in a change of 4.1% among films, against a bar of 3.5% and 19% for predicting no change", "least_change_taken_as_resolved": "7%"}, "dielectric constant κ": {"bar": "missed, with an error in a change of 37% (45% among films), against a bar of 15% and 90% for predicting no change", "least_change_taken_as_resolved": "57%"}, "mean bond length": {"bar": "missed, with an error in a change of 2.7% among films, against a bar of 2% and 22% for predicting no change", "least_change_taken_as_resolved": "4%"}, "mean coordination number": {"bar": "missed, with an error in a change of 13% (15% among films), against a bar of 10% and 69% for predicting no change", "least_change_taken_as_resolved": "17%"}}}, "atoms_in_the_cell": {"In": 34, "Mg": 3, "O": 60, "Si": 3}, "density_g_per_cm3": 6.265, "youngs_modulus_gpa": 111.049, "mean_coordination": 5.45, "mean_bond_length_angstrom": 2.115, "formation_energy_ev_per_atom": -1.952, "bulk_modulus_gpa": 102.28, "shear_modulus_gpa": 42.094, "failures": [], "structure_from_the_learned_potential": {"cubic_cell_side_angstrom": 11.021, "positions_angstrom": {"In": [[5.302, 7.642, 10.49], [7.75, 8.743, 5.059], [10.878, 9.394, 3.101], [0.644, 5.997, 8.176], [8.689, 7.145, 9.375], [10.048, 0.378, 10.285], [10.181, 9.498, 7.011], [7.252, 10.321, 8.266], [3.993, 8.994, 4.4], [0.123, 6.775, 4.611], [7.2, 4.895, 0.304], [2.172, 10.848, 1.373], [5.235, 10.539, 1.338], [10.695, 5.622, 0.414], [4.109, 2.342, 10.894], [5.188, 0.822, 5.837], [9.135, 3.131, 8.517], [2.847, 5.267, 10.623], [1.175, 0.822, 8.04], [4.102, 10.732, 9.02], [1.409, 8.668, 10.176], [5.55, 7.697, 7.027], [1.637, 4.173, 2.564], [7.654, 7.825, 1.621], [5.824, 5.855, 3.182], [6.192, 3.656, 5.676], [7.229, 1.814, 10.752], [8.551, 5.494, 6.663], [8.944, 1.351, 5.385], [0.656, 3.751, 5.793], [10.592, 1.879, 2.463], [2.6, 7.616, 2.087], [3.46, 5.622, 5.455], [1.723, 0.842, 4.937]], "Mg": [[0.885, 2.856, 10.745], [3.174, 3.184, 7.803], [5.719, 4.798, 8.448]], "O": [[4.839, 4.452, 4.271], [1.021, 9.001, 1.221], [0.047, 0.203, 6.184], [9.84, 8.55, 4.812], [9.327, 0.343, 3.481], [10.913, 7.223, 9.883], [10.89, 2.069, 9.208], [10.614, 5.611, 6.22], [8.838, 9.09, 8.763], [7.095, 7.503, 3.547], [6.649, 6.229, 9.525], [8.349, 10.442, 6.346], [9.273, 2.997, 3.703], [5.533, 0.598, 10.508], [8.637, 0.757, 0.971], [2.571, 10.028, 7.563], [7.801, 4.868, 4.849], [5.125, 5.718, 6.797], [8.768, 6.488, 0.406], [3.356, 7.869, 6.197], [1.034, 2.634, 3.92], [9.52, 5.39, 8.551], [3.594, 11.008, 4.854], [2.607, 3.514, 0.784], [4.004, 6.971, 3.678], [5.905, 3.258, 0.353], [8.329, 0.943, 9.145], [3.394, 7.173, 0.095], [2.901, 1.588, 9.185], [1.863, 2.16, 6.59], [1.672, 5.214, 4.386], [10.93, 3.676, 1.317], [2.119, 4.836, 7.067], [0.974, 0.106, 3.14], [1.424, 8.175, 3.811], [7.291, 3.977, 7.553], [0.248, 10.206, 9.075], [3.746, 9.404, 2.343], [7.691, 7.407, 6.772], [2.375, 7.516, 8.617], [9.066, 9.373, 1.946], [5.966, 6.417, 1.165], [6.916, 1.744, 5.168], [9.907, 5.633, 3.3], [6.813, 10.706, 2.726], [8.51, 3.476, 10.472], [0.728, 8.11, 6.8], [0.484, 1.041, 0.67], [3.803, 1.061, 1.541], [5.749, 9.245, 5.564], [4.096, 4.164, 9.367], [0.97, 4.712, 9.875], [5.603, 0.352, 7.769], [5.452, 8.857, 8.739], [7.568, 4.651, 2.384], [4.597, 2.726, 6.575], [6.482, 9.063, 0.421], [1.466, 5.977, 1.467], [9.803, 2.905, 6.52], [3.048, 9.938, 10.603]], "Si": [[8.731, 4.526, 3.509], [2.267, 8.45, 7.278], [8.334, 10.824, 2.285]]}}, "structure_relaxed_by_dft": {"cubic_cell_side_angstrom": 10.999, "positions_angstrom": {"In": [[5.283, 7.635, 10.469], [7.732, 8.741, 5.043], [10.86, 9.386, 3.104], [0.641, 5.981, 8.155], [8.666, 7.136, 9.352], [10.029, 0.358, 10.263], [10.156, 9.481, 7.002], [7.23, 10.311, 8.265], [3.971, 8.97, 4.391], [0.131, 6.766, 4.606], [7.177, 4.889, 0.297], [2.169, 10.832, 1.368], [5.225, 10.521, 1.336], [10.663, 5.595, 0.403], [4.112, 2.34, 10.884], [5.191, 0.8, 5.811], [9.114, 3.12, 8.503], [2.847, 5.261, 10.586], [1.165, 0.824, 8.018], [4.093, 10.72, 8.999], [1.406, 8.641, 10.164], [5.545, 7.685, 7.017], [1.649, 4.169, 2.557], [7.634, 7.812, 1.618], [5.802, 5.84, 3.174], [6.169, 3.649, 5.65], [7.225, 1.813, 10.753], [8.529, 5.483, 6.652], [8.933, 1.342, 5.39], [0.656, 3.742, 5.778], [10.569, 1.875, 2.452], [2.584, 7.602, 2.082], [3.454, 5.601, 5.441], [1.724, 0.844, 4.927]], "Mg": [[0.898, 2.837, 10.712], [3.172, 3.172, 7.785], [5.716, 4.78, 8.421]], "O": [[4.8, 4.411, 4.227], [0.999, 8.987, 1.223], [0.037, 0.2, 6.16], [9.821, 8.533, 4.803], [9.314, 0.326, 3.498], [10.895, 7.205, 9.856], [10.86, 2.057, 9.189], [10.589, 5.599, 6.208], [8.818, 9.088, 8.775], [7.065, 7.497, 3.544], [6.627, 6.222, 9.491], [8.32, 10.422, 6.345], [9.252, 2.986, 3.694], [5.53, 0.595, 10.486], [8.633, 0.776, 0.996], [2.571, 10.012, 7.543], [7.777, 4.87, 4.833], [5.143, 5.695, 6.756], [8.747, 6.482, 0.403], [3.358, 7.841, 6.187], [1.038, 2.632, 3.908], [9.5, 5.374, 8.545], [3.581, 10.978, 4.842], [2.622, 3.523, 0.791], [3.994, 6.949, 3.668], [5.896, 3.246, 0.395], [8.31, 0.943, 9.14], [3.371, 7.173, 0.091], [2.877, 1.596, 9.186], [1.863, 2.158, 6.578], [1.668, 5.209, 4.375], [10.917, 3.661, 1.308], [2.125, 4.829, 7.057], [0.978, 0.114, 3.132], [1.438, 8.175, 3.824], [7.283, 3.952, 7.535], [0.251, 10.175, 9.049], [3.74, 9.384, 2.33], [7.691, 7.408, 6.771], [2.386, 7.494, 8.603], [9.045, 9.354, 1.943], [5.932, 6.404, 1.157], [6.911, 1.739, 5.144], [9.894, 5.625, 3.286], [6.792, 10.687, 2.734], [8.501, 3.478, 10.462], [0.727, 8.087, 6.79], [0.487, 1.036, 0.66], [3.802, 1.071, 1.557], [5.734, 9.241, 5.552], [4.105, 4.147, 9.346], [0.977, 4.689, 9.843], [5.591, 0.367, 7.752], [5.433, 8.848, 8.725], [7.549, 4.64, 2.369], [4.579, 2.709, 6.544], [6.48, 9.055, 0.406], [1.447, 5.97, 1.464], [9.797, 2.894, 6.513], [3.038, 9.922, 10.577]], "Si": [[8.712, 4.518, 3.495], [2.27, 8.43, 7.265], [8.318, 10.805, 2.296]]}}, "run_times": ["melt and quench on the learned potential PET-MAD-S 1.6 (with VASP's single points, to correct its pressure), 6 runs (100 to 101 atoms): 2,057 to 6,530 s each on 16 vCPUs (AMD EPYC, Intel Xeon).", "r²SCAN+rVV10 relaxation in VASP, 6 runs (100 to 101 atoms): 511 to 3,400 s each on 16 vCPUs (AMD EPYC, Intel Xeon).", "r²SCAN response to a field in VASP, 4 runs (100 to 101 atoms): 1,260 to 2,653 s each on 16 vCPUs (AMD EPYC, Intel Xeon).", "r²SCAN+rVV10 force constants in VASP, 4 runs (100 to 101 atoms): 956 to 1,424 s each on 16 vCPUs (AMD EPYC, Intel Xeon).", "r²SCAN+rVV10 elastic constants in VASP, 6 runs (100 to 101 atoms): 1,347 to 1,835 s each on 16 vCPUs (AMD EPYC, Intel Xeon).", "HSE06 levels in VASP, 4 runs (100 to 101 atoms): 194 to 423 s each on 16 vCPUs (AMD EPYC, Intel Xeon).", "r²SCAN optical spectrum in VASP, 4 runs (100 to 101 atoms): 1,333 to 2,517 s each on 16 vCPUs (AMD EPYC)."]}